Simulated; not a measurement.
{"formula": "Mg2FeRuO6", "space_group": "R3", "property": "spontaneous polarisation and its reversal", "method": {"name": "r²SCAN+U (U = 2.5 eV on Fe), by the Berry phase along a path from a relaxed non-polar structure, at 0 K", "program": "The DFT code, with our own scripts for that structure, the path, the branch and the barrier", "known_error": "In our tests on 22 ferroelectric phases, the polarisation at 0 K was typically 28% from the one measured at finite temperature and usually too high, by half or more in all five with barriers under 5 meV per atom. At worst it was 6.6 times the measured one in SrBi₂Ta₂O₉ and 3.5 times in Sn₂P₂S₆, or 1.9 and 2.3 times other published values, which we took up only after seeing those misses. No measurement tests the barrier or the field."}, "notes": ["The polarisation is the change from the reference, a non-polar structure halfway to the reversed crystal, on the one branch that the Berry phase follows over 10 points of a path from there to the crystal, which are interpolated and not relaxed. It is the charge that this route carries, and one that moves other atoms, or turns whole molecules, can give another size or the opposite sign.", "The reference was relaxed with its symmetry held, and is given with its own axes, origin and order of sites.", "The shifts of the crystal's sites run from the reference to the crystal, and are measured from the mean of the O atoms.", "The ideal field comes from the path's steepest slope of the energy against the polarisation, with the whole crystal turning over at once. Real crystals switch at far lower fields, by moving the walls between domains, if they don't break down first.", "Of four far references that were found, DFT was given only the two that a learned potential, PET-OMat, chose after relaxing each itself. No value here is the potential's.", "References were sought only in the crystal's primitive cell. An antipolar order that needs a larger cell wasn't tried, and could lie far lower, even below the crystal.", "The remaining notes are on the crystal's structure and ground state.", "r²SCAN+U can choose the wrong magnetic order, or give one to a crystal that really has none."], "caution": "Some of these results are doubtful; see the notes after them.", "values": {"spontaneous_polarisation_μC_per_cm2": 84.7, "switching_barrier_upper_bound_meV_per_atom": 88.3, "polar_well_depth_upper_bound_meV_per_atom": 58.7, "ideal_switching_field_upper_bound_MV_per_cm": 62.0, "its_components_along_the_axes_μC_per_cm2": {"c": 84.7}, "quanta_between_branches_μC_per_cm2": {"c": 214}, "shifts_along_the_polarisation_Å": {"Mg1": 1.4, "Mg2": 0.22, "Fe": 0.3, "Ru": 0.18, "O1": -0.08, "O2": 0.08}, "reference_band_gap_eV": 1.05, "reference_energy_above_the_crystal_meV_per_atom": 58.7, "reference_structure": {"space_group": "R-3", "cell": {"a": 5.172, "c": 13.497}, "sites": [["Mg", "6c", 0, 0, 0.2919], ["Fe", "3a", 0, 0, 0], ["Ru", "3b", 0, 0, 0.5], ["O", "18f", 0.0212, 0.3832, 0.2548]]}}, "structure": {"cell": {"a": 5.091, "c": 13.684}, "sites": [["Mg", "3a", 0, 0, 0], ["Mg", "3a", 0, 0, 0.4977], ["Fe", "3a", 0, 0, 0.2115], ["Ru", "3a", 0, 0, 0.7031], ["O", "9b", 0.0395, 0.3448, 0.772], ["O", "9b", 0.0416, 0.6826, 0.2743]], "relaxed_in": "r²SCAN+U (U = 2.5 eV on Fe)", "starting_structure": "a calculated one from the Alexandria database"}, "ground_state": {"method": "r²SCAN+U", "program": "dft", "energy_above_hull_meV_per_atom": 6, "magnetic_order": "ferrimagnetic"}, "notes_on_the_results": {"notes": ["The path has a hump, 51% of the way from the crystal to the reference. It may be far smaller or absent on a better path, and another route could be easier. Without the hump, the barrier would be the reference's own height.", "The path has a gap at every point that was calculated.", "Another reference, in space group R32, lies 312 meV per atom above the crystal. Its unrelaxed path's barrier is 312 meV per atom. By that route the polarisation would be 129 μC/cm² along −c, since other atoms end in other places, and so more or less charge is carried across the crystal.", "The search went on to far references, which take a large shear, or a shift of over 1.2 Å for some atom or 0.56 Å as a root mean square. Their paths' values are printed only for comparison, since a real crystal may well not switch by so long a route.", "A far one, in space group R32, lies 349 meV per atom above the crystal. Its unrelaxed path's barrier is 460 meV per atom, and it carries 84.7 μC/cm².", "A far one, in space group C2/m, lies 350 meV per atom above the crystal. It gives no polarisation, since it came out with no gap, or one under 0.15 eV, which in a magnet may be a failing of the calculation.", "The remaining notes are on the crystal's structure and ground state.", "The crystal has moments on Ru, which has no U, and in our tests on such compounds the gap in r²SCAN+U was typically a third of HSE06's.", "The ground state leaves out spin–orbit coupling, which is strong on Ru, and can change or remove the moments, and with them the order and any gap."]}, "run_times": {"this_property": ["r²SCAN+U relaxation, 6 runs (10 atoms, spin-polarised): from 10 s (196 k-points, 2 steps) to 60 s (392 k-points, 8 steps) on 16 vCPUs (AMD EPYC), summing to 3.0 min.", "r²SCAN+U relaxation, 2 runs (10 atoms, 108 k-points, spin-polarised): 22 s (7 steps) and 27 s (11 steps) on 4 vCPUs (AMD EPYC).", "r²SCAN+U single point, 3 runs (10 atoms, spin-polarised): from 15 s to 20 s (both of those: 7×7×7 k-mesh) on 4 vCPUs (AMD EPYC), summing to 53 s.", "r²SCAN+U single point with band energies, 4 runs (10 atoms, spin-polarised): from 6 s (7×7×7 k-mesh, bands at 22 k-points) to 23 s (7×7×7 k-mesh, bands at 114 k-points) on 16 vCPUs, summing to 54 s.", "r²SCAN+U single point with band energies, 4 runs (10 atoms, spin-polarised): from 20 s (7×7×7 k-mesh, bands at 9 k-points) to 31 s (432 k-points, bands at 38 k-points) on 4 vCPUs (AMD EPYC), summing to 98 s.", "r²SCAN+U single point with Berry-phase polarisation, 27 runs (10 atoms, 7×7×7 k-mesh, spin-polarised): 18 to 39 s each on 4 vCPUs (AMD EPYC), summing to 12 min.", "The learned potential PET-OMat, screening of polarisation-switching paths (10 atoms, 4 paths): 30 s on 4 vCPUs (AMD EPYC).", "Together these used 2.1 vCPU-hours."]}}